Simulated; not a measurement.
{"formula": "CaMnCuGe2", "space_group": "I-4m2", "property": "magnetocrystalline anisotropy and orbital moments", "method": {"name": "r²SCAN with spin–orbit coupling, in the projected form, by second variation, summed by tetrahedra", "program": "dft", "known_error": "On 20 ferromagnetic metals in our tests, given their measured structures and orders, it had the measured easy direction for 16 and the anisotropy constant within a factor of two for 10, but another order can reverse its sign. r²SCAN has no unique form for spins that can tilt. On 60 random magnets with small cells, in the DFT code but with smearing, older PAW data and coarser k-meshes, the spin–orbit part in its multicollinear form, which we trust less, differed from the projected form's by a median of 21%, and had the other sign for 6. In the projected form, second variation came within 10% of self-consistent runs for 56 of the 58 of those that had both."}, "notes": ["The anisotropy is for 0 K, and includes the dipolar energy. We haven't tested the orbital moments against measurements.", "The remaining notes are on the crystal's structure and ground state.", "r²SCAN can give a metal moments that are too large, or that the real one lacks, and can choose the wrong order."], "structure": {"cell": {"a": 4.145, "c": 10.596}, "sites": [["Ca", "2a", 0, 0, 0], ["Mn", "2c", 0, 0.5, 0.25], ["Cu", "2d", 0, 0.5, 0.75], ["Ge", "4e", 0, 0, 0.3805]], "relaxed_in": "r²SCAN", "starting_structure": "a calculated one from the Alexandria database"}, "values": {"anisotropy_constant_MJ_per_m3": -0.23, "anisotropy_energy_meV_per_magnetic_atom": -0.13, "easy_plane_at_right_angles_to": "c", "direction_is_clear_of_the_k_point_error": true, "orbital_moments_μB": {"spins along c": {"Mn": 0.013}, "spins along a": {"Mn": 0.012}}}, "ground_state": {"method": "r²SCAN", "program": "dft", "energy_above_hull_meV_per_atom": 13, "magnetic_order": "antiferromagnetic"}, "notes_on_the_results": {"notes": ["In the calculated order, spins are parallel out to 5.86 Å, and opposed in all of the Mn–Mn pairs at 6.05 Å and in none at 8.29 Å. The real crystal's pattern can be another.", "Spin–orbit coupling is added to the collinear state by second variation. In r²SCAN the spin moments within atomic spheres are Mn ±3.70, Ge ±0.10 μB.", "The spins lie in the plane at right angles to c. Along c they cost 0.129 meV per magnetic atom more, so K = −0.227 MJ/m³, to within about 0.006 from the k-points and how they are summed.", "In meV per magnetic atom, the energy along a less that along c is made of −0.057 from spin–orbit coupling in second variation with smearing, +0.001 from removing the smearing and −0.073 from the dipolar fields between the atoms (without a sample's shape). Half the change in each element's spin–orbit energy is Ca −0.004, Mn −0.041, Cu +0.022, Ge −0.033. That splits what two elements cause together equally between them, and would add up to the first part if second order were exact.", "Orbital moments are means over a site's atoms, projected on orthogonalised (Löwdin) atomic orbitals, in second variation, and positive where parallel to the atom's spin.", "The dipolar part is summed over the spin density of the run without spin–orbit coupling. It leaves out each atom's field on itself, taking an atom to be all the points that lie nearest to it. With touching spheres as the atoms, it would be −0.069 meV per magnetic atom, in place of −0.073.", "In its projected form, r²SCAN sees the spin density only along the direction that is being tested, so a tilt of the spins away from that direction has no exchange field.", "The finest k-mesh has 1,600 points. The directions' energies are summed on it by tetrahedra, which have no smearing but converge more slowly with the k-mesh. The density, the spin and orbital moments and the elements' shares have a Gaussian smearing of 0.1 eV. The PAW data and the cutoff, of 528 eV, are the defaults of the DFT code."]}, "run_times": {"this_property": ["r²SCAN single point (10 atoms, 200 k-points, spin-polarised): 32 s on 4 vCPUs (Intel Xeon).", "NumPy and SciPy, dipolar sum over the spin density: 5 s on 4 vCPUs (Intel Xeon).", "r²SCAN single point with force-theorem magnetic anisotropy, continued from the converged state (10 atoms, 200 k-points, 1,600-point k-mesh for the non-self-consistent bands, spin-polarised): 6.0 min on 4 vCPUs (Intel Xeon).", "Together these used 26 vCPU-minutes."]}}